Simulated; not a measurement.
{"formula": "Fe7P4", "space_group": "P-6m2", "property": "orbital make-up of the electronic states", "method": {"name": "r²SCAN, with Löwdin's projections of the states", "program": "our DFT code", "known_error": "In our tests on 61 crystals, our DFT code and VASP agreed within 0.05 eV on a centre and 1 point on a share nine times in ten, but another choice of orbitals often changes a share by 10 to 60% of itself, and typically moves a centre by 0.1 eV, or by 0.3 for an early metal's d and 0.7 for a metal's p."}, "notes": ["Our DFT code projects the states on free atoms' orbitals, made orthogonal by Löwdin's method, and our own script averages over energy, so counts and shares are approximate.", "A shell's centre is the mean energy of the middle 80% of its filled states, over all its element's atoms, and its marks are the means around their 10% and 90% points. Its count includes its share of the bonds, so a formally empty shell has one too.", "Energies are from the Fermi level, and states are counted down to −12 eV, or −17 for P 3p. A shell may have gaps between its marks, so its centre is a mean and needn't be a level. Weight in a distant band can pull a mark far out, and the centre too.", "Densities of states are of both spins, and are converged to about 5%, except beside narrow peaks and in dips. Those at the Fermi level are averaged over about 0.1 eV, so beside a steep edge they take in its tail.", "The rest of the states lies in shells that aren't named, such as most elements' outer s, or in no orbital, as between the atoms. Most metals' empty p shells aren't projected on, so their neighbours' counts and shares take in part of that weight.", "The remaining notes are on the crystal's structure and ground state.", "r²SCAN puts the magnetic metals Cr, Fe and Co too low in energy beside many of their compounds, so one that has been made can seem unstable, most of all where that element is among its competing phases.", "r²SCAN can give a metal moments that are too large, or that the real one lacks, and can choose the wrong order."], "caution": "The crystal's structure or ground state is in some doubt; see the notes after the results.", "values": {"filled_shells": {"Fe 3d": {"electrons_per_atom": 6.9, "centre_eV": -2.67, "lower_mark_eV": -5.3, "upper_mark_eV": -0.6}, "P 3p": {"electrons_per_atom": 3.8, "centre_eV": -5.35, "lower_mark_eV": -7.5, "upper_mark_eV": -2.3}}, "states_at_the_fermi_level_per_eV_per_atom": 0.38, "mean_states_per_eV_per_atom_in_ranges_from_the_fermi_level": {"−1.5 to 0 eV": 0.92, "−0.3 to 0 eV": 0.63, "0 to 0.3 eV": 0.58, "0 to 1.5 eV": 0.78}, "shares_at_the_fermi_level_percent": {"Fe 3d": 87, "P 3p": 7, "the rest": 6}, "states_at_the_fermi_level_per_eV_per_atom_of_its_element": {"Fe 3d": 0.52, "P 3p": 0.073}}, "structure": {"cell": {"a": 6.58, "c": 3.395}, "sites": [["Fe", "1a", 0, 0, 0], ["Fe", "3j", 0.5408, 0.4592, 0], ["Fe", "3k", 0.1997, 0.8003, 0.5], ["P", "1c", "1/3", "2/3", 0], ["P", "3k", 0.8246, 0.1754, 0.5]], "relaxed_in": "r²SCAN", "starting_structure": "a calculated one from the Alexandria database"}, "ground_state": {"method": "r²SCAN", "program": "our DFT code", "energy_above_hull_meV_per_atom": 98, "magnetic_order": "antiferromagnetic"}, "notes_on_the_results": {"notes": ["Within 1.5 eV of the Fermi level the density of states, per eV and atom and averaged over about 0.1 eV, is highest (1.24) at +1.00 eV. It stays above half of that from +0.48 to +1.33 eV. Within 1.5 eV of the Fermi level it is lowest (0.38) at the Fermi level.", "The remaining notes are on the crystal's structure and ground state.", "In its magnetic order, a distortion shifts atoms by up to 0.08 Å, which is averaged out in the structure that is given."]}, "run_times": {"this_property": ["Our DFT code, r²SCAN single point with density of states (22 atoms, 6×6×6 k-mesh, 1,440-point k-mesh for the density of states, spin-polarised): 2.0 min on 16 vCPUs (Intel Xeon)."]}}